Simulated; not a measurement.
{"layers_of": "Al(CH3)", "formula": "AlCH3", "series": "Only the coverage changes.", "face": "RhAl(110)", "about": "Part of a network of reactions for the thermal atomic layer deposition of RhAl on itself. The slab was cut from the crystal at rev-vdW-DF2's lattice (a = 2.990 Å), and is 6.4 Å thick, with its lowest 50% of atoms held and Al and Rh outermost. In rev-vdW-DF2 it had the lowest surface energy of 8 endings of 5 low-index faces that aren't polar, each in its smallest cell, at chemical potentials midway between those of the film's equilibria with its two neighbouring solids. In rev-vdW-DF2's tests of this slab with Cl, CO and an adatom, a finer k-mesh than the energies' moved an energy of adsorption by up to 0.04 eV (2.3%), a wider cell (where the site was the same) by 0.009 eV (0.5%), and more held layers by 0.06 eV (3.7%), where the percentages are of those energies' mean size.", "method": "Plane-wave PAW DFT in our DFT code. rev-vdW-DF2 made the structures and vibrations, from starts that learned potentials proposed, and r²SCAN+rVV10, optB88-vdW and RPBE are single points on those structures. optB88-vdW is close kin to rev-vdW-DF2, so their agreement shows little. RPBE has no dispersion, so it binds large fragments too weakly, to the slab and to each other. A star marks what is adsorbed. Energies are electronic, with no zero-point energy unless they say so. PET-MAD ran with D3 dispersion. The slab is Al32Rh32, with its lowest 32 atoms held, in a cell of 1.01 nm² by 25 Å, with a dipole correction. Its k-mesh is 2×2 shifted for structures and 3×3 for energies, which are extrapolated from a Gaussian smearing of 0.2 eV. Each energy had a search for lower electronic states. rev-vdW-DF2's also tested for a magnet, and the other methods have spin only where it found one. Each layer is the lowest that was found with every copy whole and touching the slab, and with no atom of the slab over about 1.8 Å from its site. It has to repeat with the cell, so an order that doesn't fit is missed. Copies may not come within bonding distance, of about 1.25 single bonds, except by metal, Si or B atoms, or as bare P. Nothing here tests a layer against breaking up, or against a compound of the film.", "known_errors": ["Against 9 binding energies of H, O and small molecules on Ru, Rh and Ir, derived from measurements, the mean absolute error was 0.33 eV (29% of the mean size) in rev-vdW-DF2, 0.49 (43%) in r²SCAN+rVV10, 0.33 (29%) in optB88-vdW and 0.29 (25%) in RPBE. In rev-vdW-DF2, all of them were too strong. RPBE's error is mostly that of NH₃ and two alkanes, which it binds too weakly or not at all. In rev-vdW-DF2, 7 differences between them of over 0.2 eV (0.61 on average) were 25% off, and 100% had the right sign. So rev-vdW-DF2 missed our pass mark (0.2 eV and 25%, with differences under 50% off and 85% right in sign). Trends between faces are barely tested. No measured case had a halogen, a precursor or a large ligand, or was on Mo or a compound.", "Against the 7 densest layers seen in vacuum on Ru and Rh, the mean absolute error was 0.10 of a layer (17% of the mean size) in rev-vdW-DF2, 0.14 (23%) in r²SCAN+rVV10, 0.10 (17%) in optB88-vdW and 0.08 (14%) in RPBE. Ours end where one more molecule binds by under 30 kT, partly at assumed temperatures, and Cl's and Br's were 56% and 31% too dense in rev-vdW-DF2, though slow sticking may limit the measured ones. Against 2 measured falls of binding with coverage on Ru, the mean absolute error was 0.18 eV (41% of the mean size) in rev-vdW-DF2, 0.15 (34%) in r²SCAN+rVV10, 0.18 (40%) in optB88-vdW and 0.07 (16%) in RPBE. So rev-vdW-DF2 met our pass mark (20% in the layers, and 0.2 eV and 50% in the falls). No measured case was of a large ligand, or on Mo or a compound.", "For 42 random fragments and faces, a search twice as long from another seed differed by 0.010 eV a copy on average over 216 counts (4% of their mean change with coverage), and 0.24 at worst, where no atom of the slab had moved by over 0.8 Å. Where one had, it was 0.037 eV a copy on average over 69 counts (11% of their mean change with coverage), and 0.23 at worst.", "In 54 random cases with no spin in the narrower cells, VASP's r²SCAN+rVV10 gave the changes in a copy's mean energy with coverage within 0.011 eV of this program's on average (2.4% of their mean size), and 0.05 eV at worst."], "search": "At each count the learned potential PET-MAD began 64 to 112 relaxations, of ordered and random arrangements and of changes to the lowest. Another learned potential also ranked the lowest, with short anneals. DFT relaxed up to 4 of each count, and a lower one may exist.", "reaction": "Al(solid) + CH4(g) → Al(CH3)* + 0.5 H2(g)", "how_to_read": "A further copy's energy is the mean for those added since the row before. Structures have z from the clean slab's highest atom, and leave out H. Distances between copies leave out H. Only the last listed copy vibrates, with everything else still, and it needn't be a typical one.", "clean_face_in_rev-vdW-DF2": {"sides_Å": [[10.36, 0.0], [-3.45, 9.76]], "repeats_of_its_smallest_cell": 8, "work_function_eV": 5.05, "highest_atoms_Å": "Al 6.90 6.10 -2.19; Al 1.73 6.10 -2.19; Al 5.18 3.66 -2.19; Al 8.63 1.22 -2.19; Al 0.00 3.66 -2.19; Al 3.45 1.22 -2.19; Al 3.45 8.54 -2.19; Al -1.73 8.54 -2.19; Rh 4.32 6.10 -2.25; Rh -0.86 6.10 -2.25; Rh 2.59 3.66 -2.25; Rh 6.04 1.22 -2.25; Rh 7.77 3.66 -2.25; Rh 0.86 1.22 -2.25; Rh 0.86 8.54 -2.25; Rh 6.04 8.54 -2.25; Al 5.18 7.32 0.00; Al 0.00 7.32 0.00; Al 3.45 4.88 0.00; Al 6.91 2.44 0.00; Al -1.72 4.88 0.00; Al 1.73 2.44 0.00; Al 5.18 0.00 0.00; Al 0.00 0.00 0.00; Rh 6.04 4.88 -0.18; Rh 0.87 4.88 -0.19; Rh 4.32 2.44 -0.19; Rh 7.77 0.00 -0.19; Rh -0.86 2.44 -0.18; Rh 2.59 0.00 -0.19; Rh 2.59 7.32 -0.19; Rh -2.59 7.32 -0.19"}, "layers": [{"copies": 1, "per_nm²": 1.0, "each_further_copy_eV": {"rev-vdW-DF2": -0.95, "r²SCAN+rVV10": -1.01, "optB88-vdW": -1.03, "RPBE": -0.64, "range": "0.39 eV, 43% of their mean size (0.08 eV without RPBE)", "signs": "agree"}, "in_rev-vdW-DF2": {"copies_by_their_bonds": {"Al to 2 Al and 2 Rh": 1}, "bonds_to_the_slab_Å": {"Al–Al": "2.91", "Al–Rh": "2.46"}, "mean_bader_charge_e": 1.07, "work_function_eV": 4.75, "largest_move_of_a_slab_atom_Å": 0.09, "the_last_copy's_wavenumbers_cm-1": "43 56 80 157 159 241 608 623 648 1167 1390 1391 2932 3008 3018", "structure_Å": "Al 5.18 3.66 1.86; C 5.19 3.67 3.81"}}, {"copies": 2, "per_nm²": 2.0, "each_further_copy_eV": {"rev-vdW-DF2": -0.97, "r²SCAN+rVV10": -1.04, "optB88-vdW": -1.06, "RPBE": -0.62, "range": "0.44 eV, 48% of their mean size (0.09 eV without RPBE)", "signs": "agree"}, "mean_of_all_copies_eV": {"rev-vdW-DF2": -0.96, "r²SCAN+rVV10": -1.03, "optB88-vdW": -1.05, "RPBE": -0.63}, "in_rev-vdW-DF2": {"copies_by_their_bonds": {"Al to 2 Al and 2 Rh": 2}, "bonds_to_the_slab_Å": {"Al–Al": "2.90", "Al–Rh": "2.45"}, "to_the_nearest_other_copy_Å": "4.17", "mean_bader_charge_e": 1.07, "work_function_eV": 4.54, "largest_move_of_a_slab_atom_Å": 0.13, "the_last_copy's_wavenumbers_cm-1": "41 65 82 163 164 244 603 625 644 1165 1391 1391 2927 3005 3014", "structure_Å": "Al 8.63 1.23 1.84; C 8.65 1.20 3.80; Al -1.72 8.54 1.84; C -1.75 8.56 3.80"}}, {"copies": 4, "per_nm²": 4.0, "each_further_copy_eV": {"rev-vdW-DF2": -0.96, "r²SCAN+rVV10": -1.09, "optB88-vdW": -1.04, "RPBE": -0.56, "range": "0.53 eV, 58% of their mean size (0.13 eV without RPBE)", "signs": "agree"}, "mean_of_all_copies_eV": {"rev-vdW-DF2": -0.96, "r²SCAN+rVV10": -1.06, "optB88-vdW": -1.05, "RPBE": -0.59}, "in_rev-vdW-DF2": {"copies_by_their_bonds": {"Al to 2 Al and 2 Rh": 4}, "bonds_to_the_slab_Å": {"Al–Al": "2.91 to 2.94", "Al–Rh": "2.40 to 2.50"}, "to_the_nearest_other_copy_Å": "3.35", "mean_bader_charge_e": 1.07, "work_function_eV": 4.25, "largest_move_of_a_slab_atom_Å": 0.22, "the_last_copy's_wavenumbers_cm-1": "63 86 119 163 184 253 596 630 639 1167 1389 1393 2926 2998 3013", "structure_Å": "Al -0.08 3.50 1.89; C -0.16 3.36 3.84; Al 1.86 6.23 1.89; C 1.97 6.35 3.84; Al 6.77 5.98 1.89; C 6.67 5.85 3.84; Al -1.65 8.71 1.89; C -1.57 8.85 3.84"}}, {"copies": 6, "per_nm²": 5.9, "each_further_copy_eV": {"rev-vdW-DF2": -0.75, "r²SCAN+rVV10": -0.87, "optB88-vdW": -0.84, "RPBE": -0.25, "range": "0.62 eV, 92% of their mean size (0.12 eV without RPBE)", "signs": "agree"}, "mean_of_all_copies_eV": {"rev-vdW-DF2": -0.89, "r²SCAN+rVV10": -1.0, "optB88-vdW": -0.98, "RPBE": -0.48}, "in_rev-vdW-DF2": {"copies_by_their_bonds": {"Al to 2 Al and 2 Rh": 6}, "bonds_to_the_slab_Å": {"Al–Al": "2.89 to 3.01", "Al–Rh": "2.38 to 2.51"}, "to_the_nearest_other_copy_Å": "3.21 to 3.22", "mean_bader_charge_e": 1.07, "work_function_eV": 3.98, "largest_move_of_a_slab_atom_Å": 0.23, "the_last_copy's_wavenumbers_cm-1": "44 121 146 160 186 263 590 626 636 1165 1391 1394 2923 2991 3004", "structure_Å": "Al 3.39 8.32 1.88; C 3.31 7.99 3.82; Al 5.25 3.88 1.88; C 5.33 4.21 3.82; Al 8.57 1.26 1.96; C 8.41 1.36 3.92; Al -1.86 8.37 1.88; C -2.10 8.14 3.82; Al 3.52 1.18 1.96; C 3.69 1.07 3.92; Al 0.13 3.84 1.88; C 0.38 4.06 3.82"}}, {"copies": 7, "per_nm²": 6.9, "each_further_copy_eV": {"rev-vdW-DF2": -0.01, "r²SCAN+rVV10": -0.16, "optB88-vdW": -0.08, "RPBE": 0.78, "range": "0.94 eV, 365% of their mean size (0.15 eV without RPBE)", "signs": "differ, but only by RPBE's"}, "mean_of_all_copies_eV": {"rev-vdW-DF2": -0.77, "r²SCAN+rVV10": -0.88, "optB88-vdW": -0.85, "RPBE": -0.3}, "in_rev-vdW-DF2": {"copies_by_their_bonds": {"Al to 2 Al and 2 Rh": 7}, "bonds_to_the_slab_Å": {"Al–Al": "2.80 to 3.11", "Al–Rh": "2.38 to 2.51"}, "to_the_nearest_other_copy_Å": "3.02 to 3.22", "contacts_of_bonding_length_between_copies": {"Al–Al": 4}, "mean_bader_charge_e": 1.07, "work_function_eV": 3.89, "largest_move_of_a_slab_atom_Å": 0.23, "the_last_copy's_wavenumbers_cm-1": "94 134 160 165 187 260 589 626 633 1163 1390 1396 2921 2990 3018", "structure_Å": "Al 5.38 3.52 1.93; C 5.77 3.24 3.85; Al 3.27 1.35 1.92; C 2.82 1.64 3.82; Al -1.53 8.41 1.92; C -1.00 8.06 3.80; Al -0.19 3.52 1.87; C -0.59 3.41 3.80; Al 6.73 6.23 1.92; C 6.35 6.56 3.84; Al 1.79 6.05 1.96; C 2.07 5.88 3.91; Al 6.99 -1.01 1.88; C 6.97 -0.65 3.81"}}, {"copies": 8, "per_nm²": 7.9, "each_further_copy_eV": {"rev-vdW-DF2": 0.04, "r²SCAN+rVV10": -0.07, "optB88-vdW": -0.04, "RPBE": 0.85, "range": "0.92 eV, 368% of their mean size (0.11 eV without RPBE)", "signs": "differ"}, "mean_of_all_copies_eV": {"rev-vdW-DF2": -0.67, "r²SCAN+rVV10": -0.77, "optB88-vdW": -0.75, "RPBE": -0.16}, "in_rev-vdW-DF2": {"copies_by_their_bonds": {"Al to 2 Al and 2 Rh": 8}, "bonds_to_the_slab_Å": {"Al–Al": "2.83 to 3.08", "Al–Rh": "2.44"}, "to_the_nearest_other_copy_Å": "3.02", "contacts_of_bonding_length_between_copies": {"Al–Al": 8}, "mean_bader_charge_e": 1.07, "work_function_eV": 3.85, "largest_move_of_a_slab_atom_Å": 0.19, "the_last_copy's_wavenumbers_cm-1": "122 160 194 210 239 250 587 616 637 1168 1393 1394 2943 3013 3025", "structure_Å": "Al 1.89 5.99 1.93; C 2.28 5.71 3.85; Al -1.56 8.43 1.93; C -1.17 8.15 3.85; Al 8.79 1.10 1.93; C 9.19 0.82 3.85; Al 5.34 3.55 1.93; C 5.74 3.26 3.85; Al 6.74 6.22 1.93; C 6.35 6.49 3.85; Al 6.74 -1.11 1.93; C 6.35 -0.83 3.85; Al 3.29 1.34 1.93; C 2.89 1.61 3.85; Al -0.16 3.78 1.93; C -0.56 4.05 3.85"}}, {"copies": 9, "per_nm²": 8.9, "each_further_copy_eV": {"rev-vdW-DF2": 1.63, "r²SCAN+rVV10": 1.5, "optB88-vdW": 1.64, "RPBE": 2.68, "range": "1.18 eV, 63% of their mean size (0.14 eV without RPBE)", "signs": "agree"}, "mean_of_all_copies_eV": {"rev-vdW-DF2": -0.41, "r²SCAN+rVV10": -0.52, "optB88-vdW": -0.48, "RPBE": 0.16}, "in_rev-vdW-DF2": {"copies_by_their_bonds": {"Al to 2 Al and 2 Rh": 8, "Al to 1 Al and 2 Rh": 1}, "bonds_to_the_slab_Å": {"Al–Al": "2.69 to 3.07", "Al–Rh": "2.44 to 2.83"}, "to_the_nearest_other_copy_Å": "2.38 to 2.93", "contacts_of_bonding_length_between_copies": {"Al–Al": 10, "Al–C": 1}, "mean_bader_charge_e": 0.93, "work_function_eV": 3.9, "largest_move_of_a_slab_atom_Å": 0.36, "the_last_copy_is_bonded": "Al to 2 Al and 2 Rh", "the_last_copy's_wavenumbers_cm-1": "139 220 235 255 278 398 604 617 653 1169 1409 1409 2972 3041 3077", "structure_Å": "Al 5.07 3.75 1.96; C 4.66 3.96 3.89; Al 3.47 1.35 2.06; C 3.90 0.89 3.96; Al -1.50 8.27 1.93; C -0.88 7.76 3.73; Al 3.37 8.59 1.93; C 3.36 8.68 3.91; Al 8.50 1.23 1.98; C 7.33 2.09 3.31; Al 0.05 3.77 2.00; C -0.72 4.14 3.81; Al 6.79 6.19 1.92; C 6.52 6.53 3.85; Al 0.83 1.28 2.05; C -0.29 0.39 3.56; Al 1.80 6.06 1.91; C 2.07 5.78 3.85"}}, {"copies": 10, "per_nm²": 9.9, "each_further_copy_eV": {"rev-vdW-DF2": 1.81, "r²SCAN+rVV10": 1.78, "optB88-vdW": 1.83, "RPBE": 2.7, "range": "0.92 eV, 45% of their mean size (0.05 eV without RPBE)", "signs": "agree"}, "mean_of_all_copies_eV": {"rev-vdW-DF2": -0.19, "r²SCAN+rVV10": -0.29, "optB88-vdW": -0.25, "RPBE": 0.41}, "in_rev-vdW-DF2": {"copies_by_their_bonds": {"Al to 2 Al and 2 Rh": 6, "Al to 1 Al and 2 Rh": 4}, "bonds_to_the_slab_Å": {"Al–Al": "2.58 to 3.09", "Al–Rh": "2.45 to 2.81"}, "to_the_nearest_other_copy_Å": "2.34 to 2.80", "contacts_of_bonding_length_between_copies": {"Al–Al": 13, "Al–C": 2}, "work_function_eV": 3.86, "largest_move_of_a_slab_atom_Å": 0.59, "the_last_copy_is_bonded": "Al to 1 Al and 2 Rh", "the_last_copy's_wavenumbers_cm-1": "156 193 212 266 295 357 558 639 653 1181 1405 1416 2951 3023 3056", "structure_Å": "Al 8.81 1.16 1.96; C 10.02 0.29 3.25; Al 1.92 6.10 1.96; C 1.51 6.22 3.92; Al -0.18 3.72 1.96; C -1.40 4.60 3.24; Al 2.46 3.55 1.95; C 1.33 2.99 3.59; Al 3.25 8.55 1.96; C 3.66 8.42 3.92; Al 6.17 1.34 1.95; C 7.29 1.89 3.60; Al 4.93 4.20 2.15; C 4.67 4.13 4.15; Al -1.65 8.41 1.97; C -1.21 8.07 3.88; Al 6.84 6.24 1.97; C 6.41 6.59 3.88; Al 3.69 0.69 2.14; C 3.95 0.78 4.15"}}, {"copies": 11, "per_nm²": 10.9, "each_further_copy_eV": {"rev-vdW-DF2": 2.66, "r²SCAN+rVV10": 2.78, "optB88-vdW": 2.66, "RPBE": 3.62, "range": "0.96 eV, 33% of their mean size (0.12 eV without RPBE)", "signs": "agree"}, "mean_of_all_copies_eV": {"rev-vdW-DF2": 0.07, "r²SCAN+rVV10": -0.01, "optB88-vdW": 0.01, "RPBE": 0.71}, "in_rev-vdW-DF2": {"copies_by_their_bonds": {"Al to 1 Al and 2 Rh": 7, "Al to 2 Al and 2 Rh": 4}, "bonds_to_the_slab_Å": {"Al–Al": "2.58 to 3.11", "Al–Rh": "2.46 to 2.87"}, "to_the_nearest_other_copy_Å": "2.14 to 2.87", "contacts_of_bonding_length_between_copies": {"Al–Al": 18, "Al–C": 2}, "work_function_eV": 3.96, "largest_move_of_a_slab_atom_Å": 0.65, "the_last_copy_is_bonded": "Al to 2 Al and 2 Rh", "the_last_copy's_wavenumbers_cm-1": "235 257 275 298 336 359 646 679 816 1115 1374 1418 2834 2941 3044", "structure_Å": "Al 4.23 6.05 1.92; C 5.58 6.84 3.41; Al 1.29 6.39 2.08; C 1.33 6.37 4.08; Al 6.26 1.24 1.88; C 7.39 1.74 3.54; Al 8.87 1.09 2.01; C 10.23 0.26 3.15; Al 2.73 3.79 2.16; C 2.57 3.16 4.04; Al 3.15 8.56 2.11; C 3.42 8.65 4.13; Al 3.67 0.68 2.13; C 3.86 0.46 4.11; Al 5.39 3.80 2.18; C 5.57 3.96 4.21; Al -1.34 8.13 1.94; C -1.59 7.94 3.93; Al -0.20 3.57 2.18; C -0.32 3.23 4.19; Al -3.41 6.20 1.91; C -2.07 5.21 2.98"}}, {"copies": 12, "per_nm²": 11.9, "each_further_copy_eV": {"rev-vdW-DF2": 4.11, "r²SCAN+rVV10": 4.11, "optB88-vdW": 4.23, "RPBE": 4.98, "range": "0.87 eV, 20% of their mean size (0.12 eV without RPBE)", "signs": "agree"}, "mean_of_all_copies_eV": {"rev-vdW-DF2": 0.41, "r²SCAN+rVV10": 0.33, "optB88-vdW": 0.37, "RPBE": 1.06}, "in_rev-vdW-DF2": {"copies_by_their_bonds": {"Al to 2 Al and 2 Rh": 4, "Al to 1 Al and 2 Rh": 4, "Al to 2 Al and 1 Rh": 4}, "bonds_to_the_slab_Å": {"Al–Al": "2.54 to 2.85", "Al–Rh": "2.54 to 2.77"}, "to_the_nearest_other_copy_Å": "2.08 to 2.87", "contacts_of_bonding_length_between_copies": {"Al–Al": 25, "Al–C": 4, "Al–H": 1}, "mean_bader_charge_e": 0.62, "work_function_eV": 3.86, "largest_move_of_a_slab_atom_Å": 0.43, "the_last_copy_is_bonded": "Al to 1 Al and 2 Rh", "the_last_copy's_wavenumbers_cm-1": "205 220 231 317 349 534 545 640 666 1174 1433 1447 3001 3067 3098", "structure_Å": "Al 2.48 3.90 1.87; C 1.46 2.75 3.14; Al 5.60 3.34 2.14; C 5.64 3.40 4.16; Al -1.29 8.21 2.16; C -1.31 8.27 4.17; Al 1.51 8.05 2.17; C 1.65 7.83 4.20; Al 6.71 0.72 2.26; C 7.02 0.35 4.29; Al 0.60 1.16 1.75; C -0.24 0.20 3.36; Al 4.27 6.16 1.80; C 3.34 5.17 3.37; Al -0.15 5.57 2.18; C 0.21 5.17 4.15; Al 8.42 3.14 2.16; C 8.65 2.93 4.17; Al 5.98 8.56 1.79; C 4.73 7.66 3.17; Al 7.35 5.80 2.16; C 7.03 6.10 4.13; Al 3.91 0.93 2.15; C 3.60 1.23 4.15"}}], "denser_layers": "The search stopped once further copies bound over 3.5 eV more weakly than a lone one on PET-MAD. Beyond 10 in the cell further copies bind over 3.5 eV more weakly than a lone one in rev-vdW-DF2, so those rows are forced packings. A real layer may saturate well before that.", "lower_structures": ["In rev-vdW-DF2, with 10 in the cell, a start in which a copy rose out of contact with the slab ended 0.70 eV a cell lower, so that layer is at best metastable.", "In rev-vdW-DF2, with 11 in the cell, a start in which a copy rose out of contact with the slab ended 0.56 eV a cell lower, so that layer is at best metastable.", "In rev-vdW-DF2, with 12 in the cell, a start in which a copy rose out of contact with the slab ended 3.34 eV a cell lower, so that layer is at best metastable."], "whether_the_methods_agree_on_further_copies": {"margin_eV": 0.05, "on_each_member's_sign": {"agree": 8, "disagree": 2}, "on_each_pair's_order": {"agree": 40, "disagree": 1, "too_close_to_tell": 4}}, "run_times": ["a search for a fragment's layers with the learned potential PET-MAD (124 atoms): 4,062 s on 16 vCPUs (AMD EPYC).", "anneals by molecular dynamics, and relaxations with a learned potential, and not DFT, 10 runs (69 to 124 atoms): 33 to 92 s each on one shared H100.", "relaxations with a learned potential, and not DFT, 10 runs (69 to 124 atoms): 1 to 5 s each on one shared H100.", "rev-vdW-DF2 relaxation of a slab in our DFT code, 39 runs (64 to 124 atoms): 21 to 433 s each on 16 vCPUs (AMD EPYC).", "rev-vdW-DF2 single point on a slab in our DFT code, with a search for lower electronic states, 12 runs (64 to 124 atoms): 12 to 318 s each on 16 vCPUs (AMD EPYC).", "r²SCAN+rVV10 single point on a slab in our DFT code, with a search for lower electronic states, 11 runs (64 to 124 atoms): 72 to 269 s each on 16 vCPUs (AMD EPYC, Intel Xeon).", "optB88-vdW single point on a slab in our DFT code, with a search for lower electronic states, 11 runs (64 to 124 atoms): 21 to 55 s each on 16 vCPUs (AMD EPYC).", "RPBE single point on a slab in our DFT code, with a search for lower electronic states, 11 runs (64 to 124 atoms): 18 to 44 s each on 16 vCPUs (AMD EPYC).", "rev-vdW-DF2 force constants of an adsorbate by finite differences in our DFT code, 10 runs (69 to 124 atoms): 345 to 574 s each on 16 vCPUs (AMD EPYC)."]}